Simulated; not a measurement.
{"formula": "LaSiP3", "space_group": "P2_1/c", "property": "lattice thermal conductivity", "of": {"temperature_K": 300}, "method": {"name": "the phonons' Boltzmann equation with three-phonon, four-phonon and isotope scattering, and wave-like tunnelling between branches, on forces from r²SCAN", "program": "The DFT code, phono3py 4.13 and FourPhonon 1.3, with our own scripts for the force constants", "known_error": "In our test of r²SCAN near 300 K on 44 crystals that are bonded in three dimensions, it lay typically 13% above single crystals' measured values and 50% above polycrystals', and one in ten was off by a factor of 2."}, "notes": ["The crystal is taken as perfectly ordered, and any mixing of its elements on one kind of site, as in a solid solution, would usually lower the conductivity, and greatly if their masses differ widely.", "The conductivity is a mean over directions, for the perfect lattice as it is at 0 K, whether or not that survives to this temperature.", "The force constants were fitted to the forces in 70 randomly displaced supercells, with Born charges found by perturbation theory with r²SCAN.", "The strongest bonds set the cubic forces' share, which says little of a loosely held atom.", "The carriers' medians are weighted by the heat that each mode carries, and that of the free path needn't be the product of the other two. These medians follow whichever modes still carry the heat, so more scattering can raise them.", "Branches are counted from the lowest at each wavevector.", "The phonons' mesh has 385 wavevectors, and a listed mode's share of the heat is that of all its equivalent wavevectors together. The modes nearest Γ also stand for the longer waves that the mesh misses, so their shares, and those of the lowest frequencies, depend on the mesh.", "Tunnelling between branches is in the conductivity, and is left out of the shares of the heat and of the medians.", "The grains' walls are taken to scatter every phonon. The values by axis within one grain have the bulk crystal's tunnelling.", "An element's sites are numbered in the order in which the structure lists them.", "Wavevectors q are in the reciprocal axes of the conventional cell."], "values": {"conductivity_W_per_m_K": 4.2, "conductivity_by_axis_W_per_m_K": {"a": 4.8, "b": 3.5, "c": 4.2}, "isotopically_pure_conductivity_W_per_m_K": 4.2, "conductivity_in_100_nm_grains_W_per_m_K": 2.5, "conductivity_by_axis_within_one_100_nm_grain_W_per_m_K": {"a": 3.1, "b": 1.8, "c": 2.7}, "frequency_below_which_heat_is_carried_in_100_nm_grains_cm-1": {"50%": 63, "90%": 176}, "percent_of_heat_by_the_lowest_three_branches_in_100_nm_grains": 46, "lattice_thermal_diffusivity_mm2_per_s": 2.6, "isochoric_heat_capacity_MJ_per_m3_K": 1.61, "heat_carriers": {"median_free_path_nm": 55, "median_speed_km_per_s": 2.6, "median_lifetime_ps": 20, "percent_of_heat_capacity_that_carries_half_the_heat": 0.69}, "frequency_below_which_heat_is_carried_cm-1": {"50%": 46, "90%": 132}, "percent_of_heat_by_frequency_cm-1": {"0 to 20": 7, "20 to 40": 36, "40 to 60": 23, "60 to 80": 8, "80 to 100": 7, "100 to 120": 6, "120 to 140": 4, "140 to 160": 1, "160 to 180": 1, "180 to 200": 1, "over 200": 4}, "percent_of_heat_by_branch": {"1": 26, "2": 18, "3": 21, "4": 5, "5": 5, "6": 2, "7 to 60": 25}, "modes_that_carry_the_most_heat": [{"branch": 3, "at": "q = (0, 1/5, 1/7)", "equivalent_wavevectors": 4, "frequency_cm-1": 39, "speed_km_per_s": 4.6, "lifetime_ps": 45, "percent_of_heat": 3.4}, {"branch": 3, "at": "q = (1/11, 0, 0)", "equivalent_wavevectors": 2, "frequency_cm-1": 37, "speed_km_per_s": 5.2, "lifetime_ps": 46, "percent_of_heat": 3.2}, {"branch": 1, "at": "q = (0, 1/5, 0)", "equivalent_wavevectors": 2, "frequency_cm-1": 15, "speed_km_per_s": 2.9, "lifetime_ps": 220, "percent_of_heat": 3.1}, {"branch": 3, "at": "q = (0, 1/5, 0)", "equivalent_wavevectors": 2, "frequency_cm-1": 26, "speed_km_per_s": 5.0, "lifetime_ps": 70, "percent_of_heat": 3.0}, {"branch": 1, "at": "q = (0, 0, 1/7)", "equivalent_wavevectors": 2, "frequency_cm-1": 17, "speed_km_per_s": 2.8, "lifetime_ps": 160, "percent_of_heat": 2.8}, {"branch": 3, "at": "q = (0, 0, 1/7)", "equivalent_wavevectors": 2, "frequency_cm-1": 29, "speed_km_per_s": 4.5, "lifetime_ps": 58, "percent_of_heat": 2.6}, {"branch": 3, "at": "q = (1/11, 1/5, 0)", "equivalent_wavevectors": 4, "frequency_cm-1": 46, "speed_km_per_s": 4.9, "lifetime_ps": 26, "percent_of_heat": 2.5}, {"branch": 1, "at": "q = (1/11, 1/5, 0)", "equivalent_wavevectors": 4, "frequency_cm-1": 25, "speed_km_per_s": 2.9, "lifetime_ps": 53, "percent_of_heat": 1.8}], "heat_capacity_weighted_anharmonic_linewidth_percent_of_frequency": 1.0, "cubic_forces_at_classical_thermal_displacements_percent_of_harmonic": 17, "four_phonon_percent_of_heat_carrying_phonons_scattering": 5, "tunnelling_percent_of_conductivity": 3}, "structure": {"cell": {"a": 4.359, "b": 12.88, "c": 7.904, "beta": 93.62}, "sites": [["La", "4e", 0.1724, 0.1876, 0.0402], ["Si", "4e", 0.4724, 0.5542, 0.82], ["P", "4e", 0.1601, 0.058, 0.4555], ["P", "4e", 0.3213, 0.7099, 0.7429], ["P", "4e", 0.3321, 0.526, 0.3986]], "relaxed_in": "r²SCAN", "starting_structure": "a calculated one from the Open Quantum Materials Database"}, "ground_state": {"method": "r²SCAN", "program": "dft", "energy_above_hull_meV_per_atom": 5, "magnetic_order": "none"}, "notes_on_the_results": {"notes": ["The conductivity would be 5% higher without four-phonon scattering, and unchanged in the relaxation-time approximation.", "Our own correction for the longest sound waves, which phono3py's mesh samples poorly, gives 15% of the conductivity.", "Tunnelling isn't calculated again for the mean values without four-phonon scattering, with one isotope of each element and in grains, but is held at 0.11 W/(m K).", "By the fitted force constants, the lowest optical mode at Γ is 56 cm⁻¹, moving the atoms mostly along c, with 90% of its kinetic energy on La; and the lowest mode of the waves that double the cell, at q = (0, 1/2, 0), is 36 cm⁻¹, moving the atoms mostly along c, with 60% of its kinetic energy on La and 31% on P (11% on P2 and 10% on P3). Under 40 cm⁻¹ the fit can be off by tens of cm⁻¹, and can hide a weak instability.", "A separate calculation of its harmonic spectrum, by frozen waves, found no imaginary mode at its own wavevectors.", "The remaining notes are on the crystal's structure and ground state.", "The crystal lies 5 meV per atom above another structure of this formula, one from the Materials Project in space group Pna2_1.", "At its size, the gap in r²SCAN is typically 20 to 40% too narrow, by our tests, and can be under half the real one."]}, "run_times": {"this_property": ["Drawing of randomly displaced supercells: 1 s on 4 vCPUs (Intel Xeon).", "r²SCAN single point, 74 runs: from 9 s (100 atoms, 2 k-points) to 70 s (100 atoms, 2×2×2 k-mesh) on 16 vCPUs (AMD EPYC), summing to 28 min.", "r²SCAN DFPT permittivity and Born charges with their ground state (20 atoms, 56 k-points, further k-points of its own for the field's response): 1.9 min on 16 vCPUs (AMD EPYC).", "phono3py and FourPhonon, phonon Boltzmann transport with three-phonon scattering and randomly sampled four-phonon processes, after a fit of force constants to given forces (20 atoms, 385 three-phonon q-points): 5.9 min on 16 vCPUs (AMD EPYC).", "Together these used 9.6 vCPU-hours."]}}